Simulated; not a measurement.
{"property": "how strain changes a hop's barrier", "host": "diamond", "formula": "C", "defect": "an interstitial Ag", "symbol": "Ag_i", "method": "Plane-wave PAW DFT, in a supercell of 256 sites with one k-point away from Γ, Gaussian smearing of 0.01 eV and no symmetry, at 0 K and without vibrations, dispersion or spin–orbit coupling. The starts are the lowest form and the highest saddle of the lowest path for long-range travel that a search with elastic bands had found in r²SCAN, without strain and with an older build. r²SCAN relaxed the atoms to 0.005 eV/Å without strain, and to 0.01 at each strain of the series. The saddle, to twice those forces, came from a minimum-mode search that tested its curvature and order once but not its ends, and was mostly followed by relaxations across that mode and our own Newton steps along it. HSE06 and PBEsol each moved the atoms again, without strain. Each method has its own lattice and elastic constants, and its cutoff's middle is 450 eV in r²SCAN, 390 eV in HSE06 and 390 eV in PBEsol. Each relaxed cell was searched for lower electronic states. A strained one starts from the unstrained structure and magnetic order, so another form may come lower under strain. Dipoles come from the stress less the perfect supercell's, averaged over the defect's own symmetry. Charged formation energies have Kumagai and Oba's correction, with r²SCAN's static permittivity and its slope in the strain. Their dipoles take the band edge's own slope, in place of the program's estimated offset. A barrier is a plain difference of energies.", "known_error": "This kind missed its check against measurements. The main methods missed five measured migration volumes, all small, by 93% of their mean size on average. Only one was in a host with a gap, germanium, where r²SCAN has the right sign but over twice the size. No saddle's anisotropy was checked. A migration volume can depend on the supercell's size, mostly in oxides and Ge. In r²SCAN a larger supercell changed 13 of 77 migration volumes by over 10% and 0.5 Å³, with a median of 19% among those. Ten of them were among the 32 in oxides, and two among the five in Ge.", "definitions": "Strain and stress are positive in tension. The conventional cell's a lies along x and its b in the plane of x and y, and tensors are listed as xx, yy, zz, yz, xz and xy. The elastic dipole is minus the formation energy's slope in the strain, with the atoms' chemical potentials fixed. The relaxation volume is that energy's slope in the pressure, where 1 Å³ is 6.24 meV/GPa. It's the crystal's change of volume at a fixed number of sites. An atom's listed neighbours are only its nearest, and may leave out bonds that are over about a tenth longer. A charged defect's values depend on where its electrons go, and have the Fermi level tied to the valence band's top unless they name the conduction band. Where a strain splits either edge, dipoles and slopes take its mean. The barrier is the saddle's energy over the lowest form's, which needn't lie beside it, and leaves out the defect's formation. The migration dipole is the saddle's less the mean over the lowest form's orientations, and a positive migration volume means that pressure raises the barrier. Under biaxial strain the crystal is a film on the named plane with a free face, and under uniaxial stress a bar along the named direction with free sides, both by linear elasticity. Planes or directions that are alike in r²SCAN are listed apart where another method tells them apart. They may be alike only by chance. Otherwise that method's state has less symmetry, or a slight distortion was averaged away in r²SCAN, and then which of them is singled out is arbitrary. Slopes are for the printed orientation under each equivalent plane or direction. The series takes at each sign the one that lowers the energy most, as if the defect could turn, and does so for the form and the saddle separately, so it gives the easiest copy of this hop, which needn't be enough for long-range travel. The barrier's slopes hold only while a strain splits the lowest form's orientations by less than kT.", "notes": ["In its lowest form the added Ag has taken a site of C, and the lattice nearby has made room for the C that it ousted.", "This charge needn't be the stable one at a given Fermi level.", "The series changes the barrier by more than the margin at which the search met another form. No such rival was strained, so at the larger strains this needn't be the barrier to travel."], "host_crystal": {"space_group": "Fd-3m", "a_b_c_Å": {"r²SCAN": [3.56, 3.56, 3.56], "HSE06": [3.545, 3.545, 3.545], "PBEsol": [3.554, 3.554, 3.554]}, "volume_per_atom_Å3": {"r²SCAN": 5.64, "HSE06": 5.57, "PBEsol": 5.61}, "bulk_modulus_GPa": {"r²SCAN": 451, "HSE06": 471, "PBEsol": 451}, "elastic_constants_in_r²SCAN_GPa": {"C11": 1113, "C12": 120, "C44": 588}, "band_gap_eV": {"r²SCAN": 4.36, "HSE06": 5.33, "PBEsol": 4.03}, "gap_under_pressure_meV_per_GPa": {"r²SCAN": 5.1, "HSE06": 5.3, "PBEsol": 5.0}}, "lowest_form": {"charge": 1, "net_spin_μB": 0, "structure_in_r²SCAN": {"point_group_within_0.04_Å": "m", "in_words": "One Ag has 5 C at 1.93 to 2.00 Å and 3 C at 2.40 to 2.41 Å, and lies 0.38 Å from a site of C, which in the perfect crystal has 4 neighbours at a mean 1.54 Å. One C lies between the sites, with 3 C at 1.33 to 1.39 Å. One C has 3 C at 1.33 to 1.48 Å, and lies 0.53 Å from a site of C, which in the perfect crystal has 4 neighbours at a mean 1.54 Å. A site of C, which in the perfect crystal has 4 neighbours at a mean 1.54 Å, is empty, with 1 Ag at 1.17 Å and 3 C at 1.62 to 1.69 Å from its middle. In all, the count of empty sites is 1, and that of guests and atoms off their own sites 5. The host's other largest moves are C by 0.31 Å and C by 0.31 Å.", "nearest_atoms_Å": ["C 0.60 -0.01 -0.97", "C 0.20 1.24 -0.76", "Ag -1.13 0.59 0.59", "C 0.60 -0.97 -0.01", "C 0.20 -0.76 1.24", "C 1.44 -2.03 -0.32", "C 1.44 -0.32 -2.03", "C -0.52 1.84 -1.88", "C 1.31 1.85 0.00", "C -1.38 -1.09 -1.09", "C -2.37 1.84 -0.21", "C -2.37 -0.21 1.84", "C -0.32 1.85 1.85"]}, "Bader_charges_and_volumes_in_r²SCAN": "Ag +0.74 e and 10.3 Å³; C -0.10 e and 5.2 Å³; C -0.08 e and 5.4 Å³", "elastic_dipole_eV": {"r²SCAN": [48.0, 78.9, 78.9, 21.3, -9.7, -9.7], "HSE06": [47.6, 79.5, 79.5, 21.2, -10.5, -10.5], "PBEsol": [47.4, 76.1, 76.1, 19.6, -9.3, -9.3]}, "relaxation_volume_Å3": {"r²SCAN": 24.4, "HSE06": 23.4, "PBEsol": 23.6}, "relaxation_volume_with_the_Fermi_level_at_the_conduction_band_Å3": {"r²SCAN": 25.2, "HSE06": 24.3, "PBEsol": 24.4}}, "saddle": {"charge": 1, "net_spin_μB": 0, "structure_in_r²SCAN": {"point_group_within_0.04_Å": "m", "in_words": "One Ag lies between the sites, with 7 C at 1.77 to 1.95 Å and 3 C at 2.14 to 2.25 Å. One C has 1 C at 1.36 Å, 2 C at 1.53 Å and 1 Ag at 1.77 Å, and lies 0.68 Å from a site of C, which in the perfect crystal has 4 neighbours at a mean 1.54 Å. The host's other largest moves are C by 0.41 Å, C by 0.40 Å and C by 0.40 Å.", "nearest_atoms_Å": ["C -0.60 0.26 -0.60", "Ag 0.60 -0.26 0.60", "C -1.15 1.38 -1.15", "C 0.54 -0.47 -1.32", "C -1.32 -0.47 0.54", "C 0.97 1.51 0.97", "C 1.85 0.45 1.85", "C 1.82 -1.64 -0.02", "C -0.02 -1.64 1.82", "C 2.70 -0.59 0.83", "C 0.83 -0.59 2.70", "C 0.84 -2.49 0.84"]}, "Bader_charges_and_volumes_in_r²SCAN": "Ag +0.73 e and 8.8 Å³; C -0.17 e and 5.5 Å³", "elastic_dipole_eV": {"r²SCAN": [68.8, 68.8, 68.8, -4.0, 34.9, -4.0], "HSE06": [68.1, 65.9, 68.1, 13.9, 27.7, 13.9], "PBEsol": [66.9, 67.3, 66.9, -5.5, 33.6, -5.5]}, "relaxation_volume_Å3": {"r²SCAN": 24.5, "HSE06": 22.9, "PBEsol": 23.8}, "relaxation_volume_with_the_Fermi_level_at_the_conduction_band_Å3": {"r²SCAN": 25.3, "HSE06": 23.8, "PBEsol": 24.6}}, "hop": {"largest_moves_between_its_ends": "Ag by (-0.9, 0.0, 0.9) Å", "barrier_eV": {"r²SCAN": 4.25, "HSE06": 3.83, "PBEsol": 3.93}, "migration_dipole_eV": {"r²SCAN": [0.2, 0.2, 0.2, -4.0, 34.9, -4.0], "HSE06": [-0.7, -2.9, -0.7, 13.9, 27.7, 13.9], "PBEsol": [0.4, 0.8, 0.4, -5.5, 33.6, -5.5]}, "migration_volume_Å3": {"r²SCAN": 0.1, "HSE06": -0.5, "PBEsol": 0.2}, "slopes_of_the_barrier": {"meV_per_%_of_biaxial_strain": {"(0 0 1), (1 0 0)": {"r²SCAN": -4, "HSE06": 35, "PBEsol": -11}, "(0 1 0)": {"r²SCAN": -4, "HSE06": 8, "PBEsol": -5}}, "meV_per_%_of_strain_under_uniaxial_stress": {"[1 1 0], [0 1 1]": {"r²SCAN": 39, "HSE06": -123, "PBEsol": 50}, "[1 -1 0], [0 1 -1]": {"r²SCAN": -43, "HSE06": 158, "PBEsol": -61}, "[1 0 -1]": {"r²SCAN": 352, "HSE06": 284, "PBEsol": 338}, "[1 0 1]": {"r²SCAN": -355, "HSE06": -276, "PBEsol": -343}}}, "classical_rates_with_an_assumed_prefactor_of_1e13_per_s": {"at_400_°C": {"log10_of_hops_per_s": {"r²SCAN": -18.8, "HSE06": -15.7, "PBEsol": -16.4}, "factor_at_1_GPa_of_pressure": {"r²SCAN": 0.99, "HSE06": 1.1, "PBEsol": 0.98}, "range_of_the_methods_in_decades": 3.2}, "at_1000_°C": {"log10_of_hops_per_s": {"r²SCAN": -3.8, "HSE06": -2.2, "PBEsol": -2.6}, "factor_at_1_GPa_of_pressure": {"r²SCAN": 1.0, "HSE06": 1.0, "PBEsol": 0.99}, "range_of_the_methods_in_decades": 1.7}}}, "agreement_of_the_methods": "Each of the defect's volumes and slopes has 3 methods. Of the 10 that aren't close to zero, they differ on the sign of 4 (the migration volume, the biaxial slope for the barrier on (0 0 1), the uniaxial slope for the barrier on [1 1 0] and the uniaxial slope for the barrier on [1 -1 0]), and their range is a median 21% of the largest size.", "series_in_r²SCAN": {"hydrostatic_pressure": {"volume_change_%": [-1.5, 0.0, 1.5], "pressure_GPa": [6.97, 0.0, -6.56], "lowest_form": {"mean_distance_from_Ag_to_its_5_nearest_C_Å": [1.957, 1.966, 1.975]}, "saddle": {"mean_distance_from_Ag_to_its_7_nearest_C_Å": [1.889, 1.898, 1.907]}, "barrier_eV": [4.257, 4.253, 4.251]}, "biaxial_strain_on_(0 0 1)_unless_another_is_named": {"strain_%": [-2.0, -1.0, 0.0, 1.0, 2.0], "stress_GPa": [-26.07, -12.54, 0.0, 11.62, 22.38], "volume_change_per_unit_strain": 1.78, "lowest_form": {"plane": ["(0 0 1)", "(0 0 1)", null, "(1 0 0)", "(1 0 0)"], "mean_distance_from_Ag_to_its_5_nearest_C_Å": [1.945, 1.956, 1.966, 1.978, 1.99]}, "saddle": {"mean_distance_from_Ag_to_its_7_nearest_C_Å": [1.884, 1.893, 1.898, 1.908, 1.92]}, "barrier_eV": [4.498, 4.373, 4.253, 4.505, 4.766]}, "uniaxial_stress_along_[1 1 0]_unless_another_is_named": {"strain_%": [-1.0, 0.0, 1.0], "stress_GPa": [-12.3, 0.0, 11.54], "volume_change_per_unit_strain": 0.88, "lowest_form": {"direction": ["[1 1 0]", null, "[0 1 1]"], "mean_distance_from_Ag_to_its_5_nearest_C_Å": [1.959, 1.966, 1.97]}, "saddle": {"direction": ["[1 0 -1]", null, "[1 0 1]"], "mean_distance_from_Ag_to_its_7_nearest_C_Å": [1.895, 1.898, 1.905]}, "barrier_eV": [4.067, 4.253, 4.24]}}, "run_times": ["r²SCAN relaxation and search for lower states of the perfect supercell, in the DFT code (256 atoms): 114 s on 8 vCPUs (AMD EPYC).", "r²SCAN relaxation and search for lower states, in the DFT code (257 atoms): 215 s on 8 vCPUs (Intel Xeon).", "r²SCAN relaxations and searches for lower states under strain of the perfect supercell, in the DFT code, 7 runs (256 atoms): 117 to 235 s each on 8 vCPUs (AMD EPYC).", "r²SCAN relaxations and searches for lower states under strain, in the DFT code (257 atoms): 1,772 s on 8 vCPUs (Intel Xeon).", "r²SCAN saddle search and search for lower states, in the DFT code (257 atoms): 658 s on 8 vCPUs (Intel Xeon).", "r²SCAN saddle searches and searches for lower states under strain, in the DFT code (257 atoms): 2,841 s on 8 vCPUs (Intel Xeon).", "HSE06 relaxation and search for lower states of the perfect supercell, in the DFT code (256 atoms): 571 s on 8 vCPUs (AMD EPYC).", "HSE06 relaxation and search for lower states, in the DFT code (257 atoms): 32 s on one H100.", "HSE06 saddle search and search for lower states, in the DFT code (257 atoms): 31 s on one H100.", "PBEsol relaxation and search for lower states of the perfect supercell, in the DFT code (256 atoms): 39 s on 8 vCPUs (AMD EPYC).", "PBEsol relaxation and search for lower states, in the DFT code (257 atoms): 121 s on 8 vCPUs (AMD EPYC).", "PBEsol saddle search and search for lower states, in the DFT code (257 atoms): 104 s on 8 vCPUs (Intel Xeon)."]}